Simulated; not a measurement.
{"formula": "MgPd5In2", "space_group": "I4/mmm", "property": "optical response and colour of a metal", "method": {"name": "r²SCAN", "program": "dft", "known_error": "In our tests on 21 metals, its reflectance near 633 nm missed the measured one by 4 percentage points in the median, but by 19 to 28 in copper, TiN and AuAl₂, and in an earlier test by 38 in VN."}, "notes": ["The spectrum is that of independent particles, without local fields or spin–orbit coupling. The free electrons' damping isn't calculated, but taken as 0.1 eV. The transitions between bands are smeared by 0.1 eV, and their lifetimes, which would smooth peaks and dips, are left out.", "A reflectance is a flat surface's at normal incidence, and the colour is that of its mirror reflection in daylight. They and ε are means over polarisations. The film is free-standing and has that mean ε, and the sunlight is AM1.5G. The sphere is far smaller than the wavelength, and a value for a range is a mean over photon energy.", "The lowest plasmon is taken as the first energy at which ε₁ rises through zero with an ε₂ under 2, or under 5 if that zero is sharp."], "structure": {"cell": {"a": 4.681, "c": 11.946}, "sites": [["Mg", "2a", 0, 0, 0], ["Pd", "2b", 0, 0, 0.5], ["Pd", "8g", 0, 0.5, 0.1247], ["In", "4e", 0, 0, 0.2573]], "relaxed_in": "r²SCAN", "starting_structure": "a calculated one from the Alexandria database"}, "values": {"unscreened_plasma_energy_of_free_electrons_eV": 6.12, "least_unscreened_plasma_energy_over_polarisations_eV": 5.05, "polarisation_of_plasmon_and_onset": "across c", "lowest_plasmon_eV": null, "interband_onset_eV": null, "reflectance_percent": {"450 nm": 50, "550 nm": 56, "633 nm": 64, "650 nm": 65}, "permittivity_at_633_nm": {"ε1": -8.4, "ε2": 12}, "interband_ε2": {"0.5 eV": 55, "0.75 eV": 30, "1 eV": 22, "1.25 eV": 18, "1.5 eV": 16, "2 eV": 11, "3 eV": 7.9, "5 eV": 5.7}, "plasmonic_quality_−ε1/ε2_at_633_nm": 0.73, "colour_CIELAB": {"L*": 80, "a*": 3, "b*": 7, "C*": 7}, "sunlight_absorbed_by_an_opaque_piece_percent": 32, "daylight_through_a_10_nm_film_percent": 37, "width_of_hyperbolic_range_eV": 0.0, "absorption_of_a_small_sphere_in_water_um2_per_um3": {"400 to 700 nm": 27, "700 to 1350 nm": 4.7}, "mean_interband_ε2_from_800_to_2500_nm": 26}, "ground_state": {"method": "r²SCAN", "program": "dft", "energy_above_hull_meV_per_atom": 63, "magnetic_order": "none"}, "notes_on_the_results": {"notes": ["The free electrons' plasma energy is 6.12 eV (6.6 across c and 5.1 along c). The plasmon is given for light polarised across c, where the crystal conducts best. That polarisation's ε₁ first rises through zero at 4.41 eV, but with an ε₂ of 5.7 that is too damped to count as a plasmon. That polarisation has no plasmon up to 24 eV.", "For light polarised across c, the ε₂ of the transitions between bands is already over 1 at 0.3 eV, the lowest energy that is looked at, so no onset is given.", "The absorption of a small sphere of it in water has no strong, clear peak between 0.5 and 5 eV, but rises to 67 μm² per μm³ by 5 eV. The sphere's plasmon needs ε₁ near −3.5 and a small ε₂.", "From 5.18 eV to 6.09 eV, ε₁ is negative for one polarisation and positive for another, and that is the widest of several such stretches. But to count as hyperbolic it has to be larger in size than ε₂ in both, and no such range is 0.05 eV wide. Within that stretch it comes nearest at 5.72 eV, where ε is −0.72 + 4.9i across c and 0.55 + 4.6i along c."]}, "run_times": {"this_property": ["r²SCAN single point with independent-particle optics (8 atoms, 512 k-points, 132 bands, k·p interpolation between the k-points): 2.7 min on 4 vCPUs (Intel Xeon)."]}}